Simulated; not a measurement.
{"formula": "Ba3Sr2Mg2Au4", "space_group": "P-3m1", "property": "one free layer's structure and bands, and the energy to peel it off the crystal", "method": {"name": "r²SCAN+rVV10", "program": "dft", "known_error": "In our tests its exfoliation energies lay within the wide scatter of measurements for three crystals and 35% under the one measurement for a fourth, and of gapless layers only graphene has been compared, whose work function it put 0.3 eV too low."}, "notes": ["The layer's values leave out spin–orbit coupling.", "The layer was relaxed with about 14 Å of vacuum between its images, keeping its symmetry, and wasn't tested for distortions or unstable vibrations. Its cell is converged to about 0.3% by its stress, with any steps made between relaxations in fixed cells.", "The space group and the ground state are the bulk crystal's, as are the sizes of the errors in the later notes, though their warnings about the method hold for the layer too."], "caution": "Some of these results are doubtful; see the notes after them.", "values": {"exfoliation_energy_meV_per_Å2": 36.9, "exfoliation_energy_meV_per_atom": 65, "layer_band_gap_eV": 0.0, "layer_states_at_fermi_level_per_eV_per_atom": 0.69, "layer_work_function_eV": 2.73, "layer_magnetic_order": "none", "layer_thickness_between_outermost_nuclei_Å": 16.5, "layer_strain_when_freed_percent": -0.5, "layer_spacing_in_the_crystal_Å": 19.69, "shortest_contact_between_layers_Å": 4.27}, "structure": {"free_layer": {"layer_group_in_its_standard_setting": "p-3m1", "cell": {"a": 4.693, "b": 4.693, "gamma": 120.0}, "columns": ["element", "x", "y", "height_Å"], "atoms": [["Ba", 0.0, 0.0, -4.862], ["Ba", 0.0, 0.0, 0.0], ["Ba", 0.0, 0.0, 4.862], ["Sr", 0.3333, 0.6667, -8.251], ["Sr", 0.6667, 0.3333, 8.251], ["Mg", 0.6667, 0.3333, -2.43], ["Mg", 0.3333, 0.6667, 2.43], ["Au", 0.6667, 0.3333, -6.708], ["Au", 0.3333, 0.6667, -2.363], ["Au", 0.6667, 0.3333, 2.363], ["Au", 0.3333, 0.6667, 6.708]], "relaxed_in": "r²SCAN+rVV10"}, "bulk_crystal": {"cell": {"a": 4.715, "c": 19.69}, "sites": [["Ba", "1a", 0, 0, 0], ["Ba", "2c", 0, 0, 0.2432], ["Sr", "2d", "1/3", "2/3", 0.4164], ["Mg", "2d", "1/3", "2/3", 0.8773], ["Au", "2d", "1/3", "2/3", 0.1204], ["Au", "2d", "1/3", "2/3", 0.6614]], "relaxed_in": "r²SCAN+rVV10", "starting_structure": "a calculated one from the Alexandria database"}}, "ground_state": {"method": "r²SCAN+rVV10", "program": "dft", "energy_above_hull_meV_per_atom": 89, "magnetic_order": "none"}, "notes_on_the_results": {"notes": ["Those differ slightly, which adds to the error of any difference between the runs, and can by itself fail a check.", "The shortest contact between the crystal's layers is Sr–Sr, which may be partly a chemical bond, unlike those in the van der Waals crystals of our tests."]}, "run_times": {"this_property": ["r²SCAN+rVV10 single point, 6 runs (11 atoms, 576 k-points): 14 to 71 s each on 16 vCPUs (Intel Xeon), summing to 3.3 min.", "r²SCAN+rVV10 single point, 4 runs (11 atoms, 144 k-points, cell with vacuum): from 12 s to 48 s (spin-polarised) on 16 vCPUs, summing to 1.9 min.", "r²SCAN+rVV10 relaxation in a fixed cell, 3 runs (11 atoms, 144 k-points, cell with vacuum, 4 steps): 44 to 51 s each on 16 vCPUs, summing to 2.4 min.", "r²SCAN+rVV10 single point with band energies (11 atoms, 144 k-points, bands at 71 k-points, cell with vacuum): 17 s on 16 vCPUs (AMD EPYC).", "Together these used 2.1 vCPU-hours."]}}